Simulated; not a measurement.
{"series": "The step along [1-10] between (110) terraces, on the (7 7 -2) faces of bcc crystals", "what_changes": "the crystal", "about": "These values are gathered from the members' own records, and the series may have further members that aren't given here. A pair of members is compared in the methods that have both. The methods disagree on it if two put it in opposite orders, each by more than any stated margin, and it's otherwise too close to tell if one is within that margin. Signs are counted likewise. A percentage is null where the mean size is within the margin. Agreement between methods doesn't show that they're right.", "quantities": [{"quantity": "the step's energy, in meV/Å", "methods_and_checks": ["Single points in VASP on PBEsol's structures, each stretched to the method's own bulk lattice, at 0 K and with no reconstruction. The slabs are about 18 Å thick, with 0.3 eV of smearing. The method missed our check against 13 measured step energies: r²SCAN+rVV10 was within 20% on Cu, Ag, Pt and Pb, but far off on TiN(111) and Nb(110). Its dipoles were 28% and 76% under two measured ones."], "members": [{"member": "Mo", "r²SCAN+rVV10": 197.5, "PBEsol": 190.3, "RPBE": 159.8, "LDA": 193.1}, {"member": "Ta", "r²SCAN+rVV10": 206.3, "PBEsol": 197.8, "RPBE": 171.0, "LDA": 200.6}, {"member": "W", "r²SCAN+rVV10": 246.4, "PBEsol": 235.3, "RPBE": 203.7, "LDA": 236.6}], "agreement": {"margin": 3.0, "all methods": {"on_each_member's_sign": {"agree": 3, "disagree": 0}, "on_each_pair's_order": {"agree": 3, "disagree": 0}}, "PBEsol against r²SCAN+rVV10": {"on_each_member's_sign": {"agree": 3, "disagree": 0}, "on_each_pair's_order": {"agree": 3, "disagree": 0}, "mean_difference": -8.93, "mean_absolute_difference_as_percent_of_the_mean_size": 4.1, "mean_absolute_difference_in_changes_between_members_as_percent_of_their_mean_size": 8.0}, "RPBE against r²SCAN+rVV10": {"on_each_member's_sign": {"agree": 3, "disagree": 0}, "on_each_pair's_order": {"agree": 3, "disagree": 0}, "mean_difference": -38.6, "mean_absolute_difference_as_percent_of_the_mean_size": 17.8, "mean_absolute_difference_in_changes_between_members_as_percent_of_their_mean_size": 15.1}, "LDA against r²SCAN+rVV10": {"on_each_member's_sign": {"agree": 3, "disagree": 0}, "on_each_pair's_order": {"agree": 3, "disagree": 0}, "mean_difference": -6.63, "mean_absolute_difference_as_percent_of_the_mean_size": 3.1, "mean_absolute_difference_in_changes_between_members_as_percent_of_their_mean_size": 11.0}}}, {"quantity": "the step's dipole, in debye for each period", "methods_and_checks": ["Single points in VASP on PBEsol's structures, each stretched to the method's own bulk lattice, at 0 K and with no reconstruction. The slabs are about 18 Å thick, with 0.3 eV of smearing. The method missed our check against 13 measured step energies: r²SCAN+rVV10 was within 20% on Cu, Ag, Pt and Pb, but far off on TiN(111) and Nb(110). Its dipoles were 28% and 76% under two measured ones."], "members": [{"member": "Mo", "r²SCAN+rVV10": 0.385, "PBEsol": 0.362, "RPBE": 0.353, "LDA": 0.35}, {"member": "Ta", "r²SCAN+rVV10": 0.7, "PBEsol": 0.601, "RPBE": 0.635, "LDA": 0.547}, {"member": "W", "r²SCAN+rVV10": 0.416, "PBEsol": 0.379, "RPBE": 0.381, "LDA": 0.36}], "agreement": {"margin": 0.02, "all methods": {"on_each_member's_sign": {"agree": 3, "disagree": 0}, "on_each_pair's_order": {"agree": 2, "disagree": 0, "too_close_to_tell": 1}}, "PBEsol against r²SCAN+rVV10": {"on_each_member's_sign": {"agree": 3, "disagree": 0}, "on_each_pair's_order": {"agree": 2, "disagree": 0, "too_close_to_tell": 1}, "mean_difference": -0.053, "mean_absolute_difference_as_percent_of_the_mean_size": 10.6, "mean_absolute_difference_in_changes_between_members_as_percent_of_their_mean_size": 24.1}, "RPBE against r²SCAN+rVV10": {"on_each_member's_sign": {"agree": 3, "disagree": 0}, "on_each_pair's_order": {"agree": 3, "disagree": 0}, "mean_difference": -0.044, "mean_absolute_difference_as_percent_of_the_mean_size": 8.8, "mean_absolute_difference_in_changes_between_members_as_percent_of_their_mean_size": 10.5}, "LDA against r²SCAN+rVV10": {"on_each_member's_sign": {"agree": 3, "disagree": 0}, "on_each_pair's_order": {"agree": 2, "disagree": 0, "too_close_to_tell": 1}, "mean_difference": -0.0813, "mean_absolute_difference_as_percent_of_the_mean_size": 16.3, "mean_absolute_difference_in_changes_between_members_as_percent_of_their_mean_size": 37.5}}}]}